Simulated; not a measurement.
{"material": "amorphous SiO₂/largely crystalline HfO₂ with an oxide layer of 50% Hg and 50% Lu", "family": "dipole layers between amorphous silica and largely crystalline hafnia", "design": {"dopant": "Lu", "codopant": "Hg", "share": 50}, "added_cations_1e14_per_cm2": {"Hg": 3.63, "Lu": 3.63}, "method": "Learned potentials made this structure. NEP89 quenched the two films, and PET-MAD relaxed them, and then, with every mass set to 25 u, melted the middle of the stack at 5000 K, held it at 3200 K for 4.5 ps, cooled it to 1400 K in 9 ps and then to 100 K, and relaxed it. r²SCAN at 500 eV (PAW, Γ point, dipole correction) then relaxed it for up to 12 steps, towards 0.12 eV/Å. Atoms tagged 0 stayed where the potentials put them, and those tagged 2 moved as one body. The undoped stacks' and crystalline oxides' values were calculated beforehand in the DFT code, with the same PAW files. A threshold shift is the vacuum step of a blank, which is the same stack with a layer of HfO₂, less this stack's.", "check_against_measurements": "This method missed its check: for six elements, differences between mean shifts were 0.32 V off, where 0.25 was allowed and predicting no change gives 0.44. That supports a large change's direction, and not its size. The other quantities are unchecked. No measured shift was compared for Hg. No measured shift was compared for Lu.", "limits": "There is no silicon channel, gate metal or fixed charge, and the layer was put at the interface by hand. The potentials have no explicit long-range electrostatics. PET-MAD's energies favour large dipoles more than r²SCAN's do, so it probably exaggerates differences between layers. The slab's free faces can set its gap. The melt's height is fixed by an assumed volume for each oxide, which the added thickness mostly repeats.", "note": "This is one small glass. Its step scatters from glass to glass by 0.6 to 1.2 V, depending on the layer, so only the mean of many is a prediction. A state's shares are as the DFT code divides it among the atoms, and another division would give other shares.", "zero_of_the_shifts": "The blank only adds HfO₂ to HfO₂, which should shift nothing, yet its vacuum step lies 0.26 ± 0.05 V from that of the stack with no layer, for an unknown cause. So the zero of these shifts is unsure by about that much, and those from the blank were mostly more negative than the measured ones.", "left_out_of_the_mean_because": "the gap was under 0.2 eV", "r2SCAN": {"vacuum_step_hafnia_less_silica_eV": -1.263, "slab_gap_eV": 0.023, "highest_filled_state_shares": {"Si": 0.0, "O": 0.96, "Hf": 0.04, "Lu": 0.0, "Hg": 0.0}, "lowest_empty_state_shares": {"Si": 0.0, "O": 0.95, "Hf": 0.04, "Lu": 0.01, "Hg": 0.0}, "threshold_shift_V": -0.431, "largest_force_left_eV_per_angstrom": 0.377, "dopants": {"Hg": {"effective_coordination_number": 3.66, "oxygen_bond_angstrom": 2.366, "share_of_its_oxygens_on_Si": 0.79, "share_of_its_oxygens_on_Hf": 0.36}, "Lu": {"effective_coordination_number": 5.18, "oxygen_bond_angstrom": 2.198, "share_of_its_oxygens_on_Si": 0.47, "share_of_its_oxygens_on_Hf": 0.63}}, "Si_O_Si_bridges": 39, "oxygens_on_one_Si": 18, "O_O_bonds": 0}, "structure_from_the_learned_potentials": {"cell_angstrom": [10.5, 10.5, 29.0], "elements": "Si O O O O O Si O O O O O Si Si O Si O O O Si O O O Si O Si Si Si O O Si Si O Si Si Si O O O Si Si O Si O O Si O O O O O Si O Si O O O O Si O Si O Si O O O O O O O O O O O O O O O Hf Hf O O O O O Hf Hf Hf Hf O O O O O O O Hf O Hf Hf O Hf O Hf Hf O O O O O Hf O O O O O O Hf O O O Hf O O Hf Hf O Hf O O Hf O Hf Hf O Hf O O O O O O Hf Hf O Lu O O O Hg Lu Hg Hg O O Lu O O Hg O Lu O", "tags": "110111110011111110000100100001110110001000001000001010101010001011100111111222121221212111212211212222212221112112122112121111122212212211122211111111111111111111", "positions_angstrom": [[9.759, 2.694, 11.559], [2.039, 7.741, 12.401], [5.498, 1.942, 7.717], [4.793, 9.138, 11.63], [8.323, 2.166, 12.094], [3.477, 7.96, 9.692], [2.443, 6.742, 9.352], [1.603, 9.658, 16.395], [8.62, 5.064, 6.618], [3.021, 6.167, 7.924], [1.739, 9.858, 13.795], [5.792, 1.729, 11.752], [4.921, 8.09, 10.41], [6.926, 1.922, 12.92], [5.318, 6.608, 10.881], [5.473, 4.325, 14.407], [7.202, 4.98, 11.445], [2.45, 4.68, 5.714], [6.457, 4.384, 7.946], [3.416, 8.642, 6.178], [3.221, 0.674, 7.357], [8.295, 5.776, 9.156], [1.993, 8.897, 6.974], [6.089, 3.212, 6.895], [0.419, 2.436, 12.589], [8.752, 9.887, 7.24], [2.376, 6.126, 6.409], [6.188, 8.374, 7.729], [5.011, 3.895, 5.892], [3.94, 1.619, 9.839], [4.457, 2.455, 11.199], [1.76, 8.196, 13.927], [9.232, 0.253, 5.94], [8.568, 5.488, 10.744], [10.494, 3.01, 17.472], [0.744, 7.982, 7.501], [3.233, 3.182, 7.71], [9.786, 8.64, 7.412], [1.033, 7.559, 9.029], [7.53, 5.58, 7.733], [8.826, 3.444, 6.519], [0.48, 1.343, 7.557], [0.002, 1.269, 5.998], [3.533, 9.895, 5.148], [2.137, 5.659, 10.449], [3.462, 3.5, 6.111], [7.404, 2.807, 6.047], [4.726, 8.61, 7.112], [8.807, 0.345, 8.559], [3.287, 2.171, 5.204], [5.047, 5.217, 13.05], [3.953, 1.818, 8.259], [8.893, 3.161, 17.912], [2.821, 0.724, 5.751], [4.874, 3.964, 10.723], [9.991, 2.781, 5.591], [3.26, 2.404, 12.226], [9.069, 2.975, 8.061], [5.6, 5.167, 11.528], [6.768, 6.92, 7.311], [9.789, 1.638, 8.618], [0.836, 6.633, 6.571], [1.318, 0.211, 15.133], [7.237, 9.408, 7.065], [3.063, 7.891, 14.874], [10.165, 1.87, 10.156], [9.659, 4.266, 11.041], [3.229, 7.18, 5.497], [1.272, 0.677, 5.237], [9.302, 6.73, 11.434], [6.556, 3.238, 13.807], [6.05, 8.566, 9.324], [3.681, 8.923, 20.259], [8.972, 5.671, 20.002], [0.414, 1.45, 17.517], [10.063, 5.412, 23.803], [2.006, 5.418, 23.842], [7.574, 3.67, 22.034], [4.776, 0.102, 19.661], [0.858, 0.162, 23.423], [1.715, 6.018, 16.64], [10.101, 3.662, 21.845], [2.007, 8.912, 23.842], [0.376, 7.506, 14.4], [4.808, 5.424, 23.784], [10.055, 10.144, 17.083], [3.439, 8.917, 22.308], [4.946, 3.626, 19.629], [0.233, 5.659, 15.503], [6.246, 10.39, 17.915], [4.81, 1.923, 23.786], [0.867, 3.971, 18.451], [10.1, 7.164, 21.846], [4.849, 7.169, 21.825], [3.677, 3.627, 18.02], [7.0, 0.581, 13.821], [8.691, 5.42, 22.33], [6.133, 8.858, 19.876], [8.691, 1.92, 22.33], [0.859, 7.165, 23.424], [7.576, 7.172, 22.034], [6.099, 0.172, 23.417], [4.808, 8.921, 23.782], [7.188, 7.133, 15.859], [0.86, 3.664, 23.425], [2.32, 0.164, 22.024], [4.848, 3.667, 21.829], [8.691, 0.386, 18.361], [6.221, 1.762, 19.755], [4.366, 10.472, 15.472], [6.101, 3.671, 23.417], [0.184, 3.668, 15.967], [3.886, 7.324, 18.011], [7.248, 5.422, 23.847], [6.327, 3.65, 18.095], [2.323, 3.667, 22.027], [10.064, 8.92, 23.802], [3.602, 8.92, 16.745], [1.396, 6.655, 19.432], [2.01, 1.913, 23.842], [8.056, 9.221, 16.341], [6.101, 7.172, 23.414], [3.626, 5.345, 20.123], [10.201, 0.276, 15.16], [7.69, 9.04, 18.582], [2.343, 5.283, 18.383], [3.66, 0.094, 17.958], [3.44, 1.916, 22.31], [7.251, 1.923, 23.852], [7.573, 0.173, 22.036], [7.235, 1.839, 18.042], [7.248, 8.923, 23.848], [3.439, 5.419, 22.31], [6.361, 10.319, 15.62], [2.32, 7.167, 22.023], [8.691, 8.922, 22.328], [8.799, 8.78, 20.283], [3.763, 1.886, 20.226], [6.1, 5.457, 19.79], [4.847, 0.17, 21.829], [10.068, 1.914, 23.798], [10.099, 0.16, 21.843], [5.002, 7.172, 19.69], [10.12, 7.246, 19.764], [7.063, 8.033, 13.981], [7.77, 5.136, 18.361], [6.165, 5.436, 15.372], [6.219, 1.737, 16.279], [2.163, 1.577, 15.234], [8.552, 8.94, 12.834], [0.782, 6.102, 11.978], [0.049, 10.019, 11.568], [2.72, 10.116, 11.384], [9.826, 8.361, 18.065], [7.021, 7.166, 17.933], [2.041, 3.119, 13.783], [5.506, 8.374, 16.054], [4.136, 3.556, 14.924], [4.862, 8.056, 13.627], [1.054, 5.004, 13.723], [3.973, 1.956, 16.501], [8.86, 6.027, 16.249]]}, "structure_after_r2SCAN": {"cell_angstrom": [10.5, 10.5, 29.0], "elements": "Si O O O O O Si O O O O O Si Si O Si O O O Si O O O Si O Si Si Si O O Si Si O Si Si Si O O O Si Si O Si O O Si O O O O O Si O Si O O O O Si O Si O Si O O O O O O O O O O O O O O O Hf Hf O O O O O Hf Hf Hf Hf O O O O O O O Hf O Hf Hf O Hf O Hf Hf O O O O O Hf O O O O O O Hf O O O Hf O O Hf Hf O Hf O O Hf O Hf Hf O Hf O O O O O O Hf Hf O Lu O O O Hg Lu Hg Hg O O Lu O O Hg O Lu O", "tags": "110111110011111110000100100001110110001000001000001010101010001011100111111222121221212111212211212222212221112112122112121111122212212211122211111111111111111111", "positions_angstrom": [[9.848, 2.711, 11.496], [2.166, 7.68, 12.357], [5.498, 1.942, 7.717], [5.073, 8.958, 11.766], [8.442, 2.193, 12.108], [3.512, 7.968, 9.758], [2.492, 6.766, 9.343], [1.823, 9.594, 16.335], [8.62, 5.064, 6.618], [3.021, 6.167, 7.924], [1.917, 9.832, 13.726], [5.932, 1.705, 11.662], [4.966, 8.062, 10.422], [7.038, 1.908, 12.872], [5.384, 6.542, 10.816], [5.579, 4.29, 14.393], [7.234, 4.846, 11.392], [2.45, 4.68, 5.714], [6.457, 4.384, 7.946], [3.416, 8.642, 6.178], [3.221, 0.674, 7.357], [8.31, 5.762, 9.153], [1.993, 8.897, 6.974], [6.089, 3.212, 6.895], [0.534, 2.366, 12.518], [8.752, 9.887, 7.24], [2.376, 6.126, 6.409], [6.188, 8.374, 7.729], [5.011, 3.895, 5.892], [3.949, 1.622, 9.848], [4.532, 2.388, 11.162], [1.935, 8.147, 13.848], [9.232, 0.253, 5.94], [8.574, 5.449, 10.715], [10.749, 2.963, 17.275], [0.744, 7.982, 7.501], [3.233, 3.182, 7.71], [9.786, 8.64, 7.412], [1.063, 7.554, 9.038], [7.53, 5.58, 7.733], [8.826, 3.444, 6.519], [0.48, 1.343, 7.557], [0.002, 1.269, 5.998], [3.533, 9.895, 5.148], [2.211, 5.634, 10.412], [3.462, 3.5, 6.111], [7.404, 2.807, 6.047], [4.726, 8.61, 7.112], [8.807, 0.345, 8.559], [3.287, 2.171, 5.204], [5.145, 5.201, 13.04], [3.953, 1.818, 8.259], [9.139, 3.129, 17.663], [2.821, 0.724, 5.751], [4.815, 3.927, 10.782], [9.991, 2.781, 5.591], [3.473, 2.162, 12.368], [9.069, 2.975, 8.061], [5.649, 5.123, 11.479], [6.768, 6.92, 7.311], [9.789, 1.638, 8.618], [0.836, 6.633, 6.571], [1.526, 0.15, 15.105], [7.237, 9.408, 7.065], [3.255, 7.871, 14.781], [10.225, 1.852, 10.147], [9.724, 4.268, 11.015], [3.229, 7.18, 5.497], [1.272, 0.677, 5.237], [9.266, 6.698, 11.422], [6.626, 3.2, 13.765], [6.07, 8.567, 9.333], [3.932, 8.86, 20.12], [9.238, 5.616, 19.899], [0.652, 1.4, 17.377], [10.308, 5.362, 23.706], [2.251, 5.368, 23.746], [7.819, 3.62, 21.938], [5.043, 0.061, 19.534], [1.103, 0.113, 23.326], [1.938, 5.975, 16.508], [10.346, 3.612, 21.749], [2.252, 8.862, 23.746], [0.554, 7.55, 14.439], [5.053, 5.374, 23.687], [10.24, 10.083, 16.991], [3.684, 8.867, 22.211], [5.204, 3.596, 19.555], [0.416, 5.682, 15.403], [6.498, 10.356, 17.819], [5.054, 1.874, 23.689], [1.112, 3.917, 18.275], [10.345, 7.114, 21.75], [5.094, 7.119, 21.729], [3.913, 3.581, 17.951], [7.082, 0.558, 13.762], [8.936, 5.37, 22.234], [6.336, 8.819, 19.817], [8.936, 1.87, 22.233], [1.104, 7.115, 23.328], [7.821, 7.122, 21.938], [6.344, 0.122, 23.321], [5.053, 8.871, 23.685], [7.382, 7.055, 15.778], [1.105, 3.614, 23.328], [2.565, 0.114, 21.928], [5.093, 3.617, 21.733], [8.904, 0.338, 18.245], [6.454, 1.72, 19.657], [4.544, 10.459, 15.256], [6.346, 3.621, 23.32], [0.524, 3.598, 15.757], [4.098, 7.214, 17.901], [7.493, 5.372, 23.75], [6.578, 3.628, 18.036], [2.568, 3.617, 21.931], [10.308, 8.87, 23.705], [3.8, 8.779, 16.653], [1.627, 6.582, 19.326], [2.255, 1.863, 23.745], [8.254, 9.144, 16.208], [6.346, 7.122, 23.318], [3.882, 5.335, 20.005], [10.416, 0.236, 15.08], [7.885, 8.968, 18.49], [2.592, 5.252, 18.244], [3.956, -0.005, 17.803], [3.685, 1.867, 22.214], [7.496, 1.873, 23.756], [7.817, 0.123, 21.939], [7.472, 1.819, 17.937], [7.493, 8.873, 23.751], [3.684, 5.369, 22.213], [6.552, 10.297, 15.591], [2.565, 7.117, 21.926], [8.935, 8.873, 22.232], [8.969, 8.702, 20.177], [4.007, 1.824, 20.096], [6.366, 5.384, 19.747], [5.092, 0.12, 21.732], [10.313, 1.864, 23.702], [10.344, 0.11, 21.746], [5.255, 7.068, 19.583], [10.359, 7.194, 19.694], [7.304, 7.573, 13.831], [8.045, 5.102, 18.249], [6.278, 5.37, 15.373], [6.358, 1.719, 16.237], [2.375, 1.504, 15.152], [8.664, 8.67, 12.7], [0.817, 6.152, 11.843], [-0.104, 10.476, 12.163], [4.096, 10.556, 12.888], [10.045, 8.314, 17.993], [7.188, 7.114, 17.887], [2.062, 3.158, 13.848], [5.719, 8.373, 15.954], [4.21, 3.565, 14.894], [5.086, 7.556, 13.62], [1.141, 5.039, 13.599], [4.134, 1.939, 16.453], [9.043, 5.938, 16.224]]}, "run_times": ["melt and quench of 2 cells with the learned potential PET-MAD, 64 runs (162 atoms): 2,402 to 5,779 s each on 4 vCPUs (AMD EPYC, Intel Xeon).", "r²SCAN relaxation, 122 runs (162 atoms): 155 to 1,559 s each on 16 vCPUs (AMD EPYC, Intel Xeon).", "HSE06 single point, 3 runs (162 atoms): 502 to 911 s each on 16 vCPUs (AMD EPYC, Intel Xeon)."]}